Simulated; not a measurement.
{"formula": "CoSeO4·H2O", "space_group": "C2/c", "property": "electric field gradients and quadrupole couplings", "method": {"name": "r²SCAN+U (U = 2.3 eV on Co)", "program": "dft", "known_error": "In our tests on 74 crystals, none a known magnet or with a U, 83 quadrupole couplings lay typically 10% from the measured ones, but small ones can be far off, and in four salts with nearly degenerate d orbitals Fe's Mössbauer splittings were mostly 1.6 to 3 times too large."}, "notes": ["The gradients are for atoms at rest. Vzz is the tensor's principal value of largest size. A coupling is the size of eQVzz/h, for the isotope's tabulated quadrupole moment Q (Stone, IAEA, INDC(NDS)-0833, 2021). A site's number counts its element's sites in the structure's order.", "The gradients are those of the magnetic state, whose order, uneven filling of the orbitals or slight distortion can give a site a gradient or an asymmetry that the structure's symmetry forbids. Where it makes a site's atoms differ, the largest is given. An NQR line leaves out the hyperfine field of that order, which would split it.", "Our tests had no ²H. Where water or a CH₃, NH₃ or NH₄ group turns, a measured coupling is an average, and can be far smaller.", "The remaining notes are on the crystal's structure and ground state.", "In our tests on oxides, the gap in r²SCAN with a U missed measured ones by 0.5 eV on average, and was about as often too wide as too narrow.", "r²SCAN+U can choose the wrong magnetic order, or give one to a crystal that really has none."], "caution": "Some of these results are doubtful; see the notes after them.", "values": {"sites": {"Co": {"Vzz_1e21_V_per_m2": -9.4, "asymmetry": 0.71, "Vzz_axis": "at 48° to its shortest bond (to O)", "isotope": "59Co", "quadrupole_coupling_size_MHz": 95.5, "highest_NQR_line_MHz": 19.4}, "H": {"Vzz_1e21_V_per_m2": 3.17, "asymmetry": 0.08, "isotope": "2H", "quadrupole_coupling_size_MHz": 0.219, "highest_NQR_line_MHz": 0.169}, "Se": {"Vzz_1e21_V_per_m2": -2.51, "asymmetry": 0.88}, "O1": {"Vzz_1e21_V_per_m2": -10.0, "asymmetry": 0.98, "isotope": "17O", "quadrupole_coupling_size_MHz": 6.2, "highest_NQR_line_MHz": 1.65}, "O2": {"Vzz_1e21_V_per_m2": 17.7, "asymmetry": 0.14, "isotope": "17O", "quadrupole_coupling_size_MHz": 11.0, "highest_NQR_line_MHz": 3.28}, "O3": {"Vzz_1e21_V_per_m2": 17.1, "asymmetry": 0.28, "isotope": "17O", "quadrupole_coupling_size_MHz": 10.6, "highest_NQR_line_MHz": 3.14}}}, "structure": {"cell": {"a": 7.064, "b": 8.055, "c": 7.563, "beta": 116.59}, "sites": [["Co", "4c", 0.25, 0.25, 0], ["H", "8f", 0.0792, 0.0473, 0.7013], ["Se", "4e", 0, 0.4133, 0.25], ["O", "4e", 0, 0.8801, 0.25], ["O", "8f", 0.0108, 0.2977, 0.0765], ["O", "8f", 0.2154, 0.4691, 0.8482]], "relaxed_in": "r²SCAN+U (U = 2.3 eV on Co)", "starting_structure": "a calculated one from the Materials Project"}, "ground_state": {"method": "r²SCAN+U", "program": "dft", "energy_above_hull_meV_per_atom": 0, "magnetic_order": "antiferromagnetic"}, "notes_on_the_results": {"notes": ["By Löwdin's projections, Co's d orbitals hold 7.20 electrons, and dxy + dx²−y² − (dxz + dyz)/2 − dz² is −0.38, with z along the axis of Vzz. These counts move charge from anions to cations, so they compare only between sites with like neighbours, and to about 0.03 electron. A positive imbalance makes Vzz more positive, but uneven p orbitals, which aren't counted, often outweigh it.", "Where the asymmetry is near 1, Vzz's sign and axis say little.", "The remaining notes are on the crystal's structure and ground state.", "The electrons with a U may settle in several states, and this is the lowest that a search found in this cell."]}, "run_times": {"this_property": ["r²SCAN+U single point with electric field gradients (36 atoms, 120 k-points, spin-polarised): 1.9 min on 16 vCPUs (AMD EPYC).", "r²SCAN+U single point (36 atoms, 120 k-points, spin-polarised): 2.0 min on 16 vCPUs (AMD EPYC).", "Together these used 62 vCPU-minutes."]}}